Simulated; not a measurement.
{"material": "amorphous Zr₃₂Si₁₇Te₅₁ oxide", "nominal_atomic_percent": {"O": 66.67, "Si": 5.67, "Te": 17.0, "Zr": 10.67}, "how_its_cells_were_made": "The learned potential PET-MAD-S 1.6 cooled 6 melts of about 100 atoms (starting temperature 3300 to 4000 K) at 73 to 89 K/ps, with its pressure corrected to DFT's, to 45% of their starting temperature, and then to 300 K in a few ps. VASP, in r²SCAN+rVV10 without spin, then relaxed each glass's atoms and volume at 0 K. Springs kept the hot anions from pairing. So fast a quench leaves more disorder than a real glass has, and the composition may really crystallise or unmix.", "cell": "Number 4 of 6. One cell's values scatter about the glass's.", "atoms_in_the_cell": {"O": 68, "Si": 6, "Te": 17, "Zr": 11}, "structure": {"method": "A learned potential's quench, last relaxed in r²SCAN+rVV10 by our DFT code.", "cubic_cell_side_angstrom": 11.405, "positions_angstrom": {"O": [[5.72, 0.4, 6.65], [0.96, 7.43, 10.44], [4.02, 7.4, 10.05], [1.94, 0.17, 10.87], [7.99, 2.08, 7.04], [8.27, 8.61, 5.23], [2.35, 7.05, 7.31], [6.53, 10.37, 2.68], [7.13, 0.52, 0.39], [10.52, 4.33, 1.68], [7.52, 8.12, 1.6], [1.13, 9.71, 9.06], [3.97, 3.43, 10.87], [3.64, 10.34, 2.91], [3.69, 4.42, 3.06], [9.87, 6.55, 0.32], [0.93, 0.14, 4.04], [6.78, 3.28, 10.37], [1.15, 8.62, 3.68], [0.19, 6.81, 5.95], [9.88, 6.57, 3.26], [6.55, 6.86, 9.95], [8.66, 0.02, 4.92], [7.82, 7.52, 7.64], [7.32, 5.65, 4.05], [9.41, 4.19, 5.06], [1.26, 0.62, 7.78], [3.11, 6.61, 4.43], [8.77, 5.79, 9.45], [5.67, 3.21, 1.33], [7.83, 5.12, 0.65], [5.82, 7.0, 5.95], [4.51, 1.54, 9.11], [9.57, 2.13, 3.11], [3.66, 9.16, 5.54], [6.57, 0.14, 9.21], [10.37, 10.68, 7.86], [1.69, 2.84, 0.61], [10.62, 1.76, 6.05], [4.52, 10.44, 10.37], [0.96, 9.69, 6.45], [6.62, 5.19, 7.87], [5.53, 8.14, 3.49], [1.97, 2.76, 9.21], [5.69, 9.02, 8.31], [2.57, 8.79, 0.35], [6.8, 2.22, 4.74], [4.72, 4.78, 5.67], [5.57, 5.9, 1.92], [1.31, 4.49, 6.99], [3.4, 0.43, 5.18], [1.74, 2.36, 5.33], [10.69, 3.15, 8.37], [4.31, 1.05, 0.86], [1.28, 10.61, 1.52], [7.71, 9.29, 10.44], [2.73, 1.79, 3.0], [0.93, 5.07, 3.38], [5.15, 9.03, 0.95], [4.11, 4.07, 8.24], [9.05, 10.48, 1.66], [2.34, 5.29, 9.8], [10.9, 1.49, 0.92], [9.14, 1.26, 9.69], [10.15, 9.91, 10.52], [11.01, 8.67, 1.35], [9.74, 3.85, 10.71], [8.1, 10.11, 7.32]], "Si": [[6.2, 8.82, 2.18], [0.62, 10.54, 7.79], [3.13, 3.87, 9.54], [9.07, 5.3, 11.02], [2.17, 1.14, 4.36], [7.43, 6.36, 8.71]], "Te": [[4.76, 11.18, 8.48], [6.16, 2.23, 6.49], [2.61, 6.82, 11.11], [8.96, 3.03, 9.07], [0.88, 1.72, 10.67], [4.78, 5.69, 7.34], [11.24, 6.08, 2.02], [0.17, 10.04, 2.92], [6.63, 8.68, 6.54], [0.74, 6.14, 7.66], [7.75, 0.32, 2.12], [11.22, 2.61, 2.37], [4.56, 10.47, 4.54], [2.48, 4.79, 4.5], [5.99, 4.83, 0.32], [8.94, 5.97, 4.9], [9.45, 10.03, 5.9]], "Zr": [[9.0, 2.12, 5.11], [0.75, 2.44, 7.13], [3.46, 10.54, 0.9], [9.1, 8.73, 0.53], [5.33, 6.15, 3.88], [5.68, 8.65, 10.33], [5.72, 1.69, 10.77], [3.59, 2.82, 1.55], [8.65, 10.76, 9.26], [0.74, 9.47, 10.97], [1.88, 8.19, 5.54]]}}, "density": {"method": "The volume that VASP's r²SCAN+rVV10 gave after the learned potential's quench.", "known_error": "It was 4% from the measured density (root mean square) in 45 oxide glasses and dense films.", "g_per_cm3": 4.96}, "thermal_conductivity": {"method": "Calculated by the harmonic theory of Allen and Feldman, in r²SCAN+rVV10 without spin, by our plane-wave PAW DFT code. That relaxed the cell's atoms again at its volume, to 0.003 eV/Å, and found its force constants by perturbation theory, at 500 eV and Γ. They were interpolated to 4×4×4 wavevectors, with the long-ranged forces of the Born charges. A mode's diffusivity sums its couplings to the others by the heat flux, and we gave that sum's delta function a Gaussian's standard deviation of 1 meV, which is four spacings of the lower half of the modes. The modes have Bose–Einstein statistics, and the structure is frozen at every temperature. Anharmonicity, the long free paths of sound waves, any electrons' heat and a film's interfaces are left out.", "known_error": "It usually reads low, and it failed its check on films. For about 55 bulk oxide glasses at room temperature, it gave a median 0.8 of the measured value, and 0.65 to 1.1 for eight in ten. About a quarter of those were measured as diffusivities, which we multiplied by our own heat capacities. For 19 oxide and nitride films the median was 0.8 too, but that range was 0.5 to 1.6, and it predicted the changes between one laboratory's films no better than assuming none. In–Zn and In–Ga–Zn oxides read 0.45 to 0.75, and no oxide of Hf or Zr could be checked. Other temperatures are nearly unchecked, and the cold values can be much lower still, as Si₃N₄'s was at 100 K.", "at_300_k_w_per_m_k": 0.631, "along_x_y_and_z_at_300_k_w_per_m_k": [0.614, 0.648, 0.63], "by_temperature_w_per_m_k": {"100 K": 0.351, "150 K": 0.464, "200 K": 0.54, "250 K": 0.593, "300 K": 0.631, "400 K": 0.679, "500 K": 0.707, "600 K": 0.724}}, "dielectric_response": {"method": "Perturbation theory in r²SCAN+rVV10 by our DFT code, on a shifted 2×2×2 mesh, with the ions' part from the harmonic modes at Γ. One soft mode can dominate that part in a cell.", "known_error": "These weren't themselves checked against measurements. In 356 oxide cells both constants were a median 2% above those of a method in VASP, whose static constant erred by about 25% against measured oxides. That one was 1.6 to 1.8 times too high for five of nine films with much La or Zr, and only 0.4 to 0.6 of the four highest measured constants, those of Nb₂O₅, SrTa₂O₆, LaLuO₃ and a bismuth borate.", "electronic_dielectric_constant": 4.1, "static_dielectric_constant": 16.2, "mean_born_charges_e": {"O": -2.23, "Si": 3.82, "Te": 4.15, "Zr": 5.29}}, "run_times": ["r²SCAN+rVV10 relaxation, perturbation theory with a field and Allen–Feldman sums in our DFT code (102 atoms): 706 s on 16 vCPUs (AMD EPYC)."]}